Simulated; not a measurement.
{"formula": "CdIn2Br4", "space_group": "Pbam", "property": "band gap", "method": {"name": "HSE06, without phonons or spin–orbit coupling, but for the values that name the coupling", "program": "dft", "known_error": "In our tests on 31 oxides and halides of Zn, Cd, Ga, In, Ge, Sn or Sb, HSE06's gap was nearly always narrower than the measured one, by 0.55 eV on average."}, "notes": ["Coordinates of k are in the reciprocal axes of the conventional cell."], "values": {"band_gap_eV": 2.51, "gap_type": "direct", "valence_top_at": "zone-boundary point k = (0, 0, 0.5)", "conduction_bottom_at": "zone-boundary point k = (0, 0, 0.5)", "least_direct_gap_eV": 2.51, "band_gap_with_spin_orbit_eV": 2.48}, "structure": {"cell": {"a": 8.886, "b": 12.197, "c": 4.123}, "sites": [["Cd", "2a", 0, 0, 0], ["In", "4h", 0.0846, 0.3249, 0.5], ["Br", "4g", 0.1409, 0.801, 0], ["Br", "4h", 0.1871, 0.0761, 0.5]], "relaxed_in": "r²SCAN+rVV10", "starting_structure": "a calculated one from the Alexandria database"}, "ground_state": {"method": "r²SCAN+rVV10", "program": "dft", "energy_above_hull_meV_per_atom": 21, "band_gap_eV": 2.08, "magnetic_order": "none"}, "notes_on_the_results": {"notes": ["The valence bands are as high at Γ, to within 0.01 eV.", "The gap with spin–orbit coupling is HSE06's, less the 0.03 eV that the coupling takes from the gap in r²SCAN on this structure."]}, "run_times": {"this_property": ["HSE06 single point with band energies (14 atoms, 30 k-points, bands at 3 k-points): 21 s on 16 vCPUs (AMD EPYC).", "r²SCAN single point, 2 runs (14 atoms): 21 s (30 k-points) and 32 s (84 k-points) on 4 vCPUs (Intel Xeon).", "r²SCAN single point with band energies (14 atoms, 30 k-points, bands at 55 k-points): 6 s on 16 vCPUs (AMD EPYC).", "r²SCAN single point with band energies (14 atoms, 30 k-points, bands at 22 k-points): 33 s on 4 vCPUs (Intel Xeon).", "r²SCAN+SOC single point with band energies (14 atoms, 30 k-points, with a search for the band edges over many further k-points): 30 s on 16 vCPUs (Intel Xeon).", "Together these used 21 vCPU-minutes.", "Of these, the runs added for a study of the band edges with spin–orbit coupling (methods run: r²SCAN, r²SCAN+SOC) used 15 vCPU-minutes.", "A calculation may also rest on runs that weren't added for it."]}}